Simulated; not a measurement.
{"formula": "Pd6GaSn", "space_group": "P4/mmm", "property": "Bader charges", "method": {"name": "r²SCAN, with Bader's analysis of the density", "program": "our DFT code", "known_error": "In our tests on over 100 crystals, our DFT code's and VASP's mean charges of an element differed by 0.01 e in the median, and by about 0.3 e at most, in perchlorates, where our DFT code's match a calculation with all the electrons."}, "notes": ["Sites are numbered by element in the order of the structure's list, and are given only where an element's atoms differ by 0.05 e or more.", "A Bader charge is not an oxidation state: in a salt it's usually smaller, and in an alloy it also counts how the atoms share the space.", "Our own script averages the atoms' charges, and gives any maximum of the density on a bond between two like atoms of a non-metal or metalloid to those atoms.", "Electrons between the atoms, as in an electride, count as an atom's unless the density has a maximum there.", "The values leave out spin–orbit coupling."], "structure": {"cell": {"a": 3.966, "c": 7.805}, "sites": [["Pd", "1a", 0, 0, 0], ["Pd", "1b", 0, 0, 0.5], ["Pd", "4i", 0, 0.5, 0.2415], ["Ga", "1c", 0.5, 0.5, 0], ["Sn", "1d", 0.5, 0.5, 0.5]], "relaxed_in": "r²SCAN", "starting_structure": "a calculated one from the Alexandria database"}, "values": {"mean_charges_e": {"Pd": -0.26, "Ga": 0.68, "Sn": 0.89}, "charges_of_unlike_sites_e": {"Pd1": -0.21, "Pd2": -0.3, "Pd3": -0.27}, "mean_basin_volumes_Å3": {"Pd": 15.9, "Ga": 12.1, "Sn": 15.3}}, "ground_state": {"method": "r²SCAN", "program": "our DFT code", "energy_above_hull_meV_per_atom": 37, "magnetic_order": "none"}, "run_times": {"this_property": ["Our DFT code, r²SCAN single point with Bader charges (8 atoms, 810 k-points): 26 s on 4 vCPUs (AMD EPYC)."]}}